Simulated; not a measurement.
{"formula": "MgAl3SiO6(BO3)", "space_group": "Pnma", "property": "relaxed structure and formation energy", "method": {"name": "r²SCAN", "program": "dft", "known_error": "On oxides and halides in our tests, it missed measured formation enthalpies by 0.07 eV per atom and volumes by 1% on average. Its competing phases and elements may have used any of our builds. Put on one zero, their energies agreed within 0.13 meV per atom in nine of ten, but about one magnetic run in fifty ended in another state."}, "notes": ["A learned potential took the relaxation's first steps, and DFT finished it. No distortion of lower symmetry was looked for, except any that an order of spins or orbitals brings, so the crystal may be unstable against one.", "The hull is built from a list of measured and predicted phases of these elements, in the same method. Most of those were relaxed by a learned potential and then loosely by DFT, which in a few left the potential's cell as it was.", "A label such as Al1 counts that element's sites, in the structure's order.", "Our list of phases has no other structure of this formula, so none was compared.", "The relaxed crystal is itself among the listed phases, one from the Materials Project.", "The gap in r²SCAN is typically 20 to 30% too narrow, by our tests."], "values": {"formation_energy_eV_per_atom": -3.137, "energy_above_hull_meV_per_atom": 0, "cohesive_energy_eV_per_atom": 6.4, "band_gap_eV": 5.58, "gap_is_direct": true, "least_direct_gap_eV": 5.58, "density_g_per_cm3": 2.93, "volume_Å3_per_atom": 10.89, "magnetic_order": "none", "dimensions_of_bonding": 3, "is_polar": false, "nearest_neighbours_Å": {"B–O": 1.34, "Si–O": 1.62, "Al–O": 1.8, "Mg–O": 1.95}, "neighbours": {"Mg": "5 O (2 at 1.95, 2 at 2.04 and 1 at 2.17 Å) [distorted MgO₅ trigonal bipyramid]", "Al1 and Al2": "6 O at 1.88 to 1.97 Å [AlO₆ octahedron, angles 78 to 102°]", "Al3": "5 O at 1.80 to 1.93 Å", "Si": "4 O (2 at 1.62, 1 at 1.63 and 1 at 1.66 Å) [SiO₄ tetrahedron, angles 107 to 114°]", "B": "3 O (1 at 1.34 and 2 at 1.37 Å)", "O1 and O6": "1 B at 1.34 to 1.37 Å and 2 Al at 1.86 to 1.91 Å", "O2 and O5": "3 Al at 1.80 to 1.93 Å and 1 Mg at 2.04 to 2.17 Å", "O3": "1 Si at 1.63 Å and 2 Al at 1.97 Å", "O4 and O7": "1 Si at 1.62 to 1.66 Å, 1 Al at 1.83 to 1.88 Å and 1 Mg at 1.95 to 2.04 Å"}, "shortest_distances_of_other_pairs_Å": {"Al–Al": 2.81, "Mg–Al": 2.87, "Al–Si": 2.95, "Mg–Si": 3.32}, "lowest_mixture_of_other_formulas": [{"formula": "Al16Si2B6O37", "space_group": "C2/m", "share_of_atoms": 0.626, "formation_energy_eV_per_atom": -3.127, "structure_is_from": "OQMD"}, {"formula": "MgSiO3", "space_group": "P2_1/c", "share_of_atoms": 0.231, "formation_energy_eV_per_atom": -3.069, "structure_is_from": "the Materials Project"}, {"formula": "MgAl2O4", "space_group": "Fd-3m", "share_of_atoms": 0.108, "formation_energy_eV_per_atom": -3.254, "structure_is_from": "the Materials Project"}, {"formula": "MgAlBO4", "space_group": "Pnma", "share_of_atoms": 0.036, "formation_energy_eV_per_atom": -3.027, "structure_is_from": "the Materials Project"}], "energy_above_that_mixture_meV_per_atom": -13}, "structure": {"cell": {"a": 10.966, "b": 5.762, "c": 10.337}, "sites": [["Mg", "4c", 0.2186, 0.25, 0.0923], ["Al", "4a", 0, 0, 0], ["Al", "4b", 0, 0, 0.5], ["Al", "4c", 0.4476, 0.25, 0.2262], ["Si", "4c", 0.2632, 0.25, 0.4338], ["B", "4c", 0.4992, 0.25, 0.7511], ["O", "4c", 0.0031, 0.25, 0.8789], ["O", "4c", 0.0224, 0.25, 0.1187], ["O", "4c", 0.1197, 0.25, 0.4746], ["O", "4c", 0.2877, 0.25, 0.2752], ["O", "4c", 0.3995, 0.25, 0.047], ["O", "8d", 0.0015, 0.5452, 0.3193], ["O", "8d", 0.1709, 0.5222, 0.9925]], "relaxed_in": "r²SCAN", "before_relaxation": {"source": "a calculated one from the Materials Project", "space_group": "Pnma", "cell": {"a": 11.101, "b": 5.817, "c": 10.435}, "sites": [["Mg", "4c", 0.2188, 0.25, 0.0927], ["Al", "4a", 0, 0, 0], ["Al", "4b", 0, 0, 0.5], ["Al", "4c", 0.4479, 0.25, 0.2264], ["Si", "4c", 0.2637, 0.25, 0.4339], ["B", "4c", 0.4995, 0.25, 0.7512], ["O", "4c", 0.0036, 0.25, 0.8785], ["O", "4c", 0.0223, 0.25, 0.1186], ["O", "4c", 0.1204, 0.25, 0.4738], ["O", "4c", 0.2884, 0.25, 0.275], ["O", "4c", 0.4003, 0.25, 0.0469], ["O", "8d", 0.0015, 0.5454, 0.3194], ["O", "8d", 0.1704, 0.5221, 0.9928]]}}, "notes_on_the_results": {"notes": ["Through its 5 O, Mg shares edges with 3 Al, and corners with 3 Al and 3 Si. Through its 6 O, Al1 shares edges with 2 Mg and 2 Al, and corners with 2 Al (Al–O–Al 121°), 2 Si and 2 B. Through its 6 O, Al2 shares edges with 4 Al, and corners with 2 Mg, 2 Si and 2 B. Through its 5 O, Al3 shares edges with 1 Mg and 2 Al, and corners with 1 Mg, 2 Al (Al–O–Al 121°), 1 Si and 2 B. Through its 4 O, Si shares corners with 3 Mg and 5 Al. Through its 3 O, B shares corners with 6 Al.", "The formation energy is relative to hcp Mg, fcc Al, diamond Si, α-rhombohedral B and O₂ molecules.", "No moments survive from a start with parallel spins.", "The band gap is direct, at Γ."]}, "run_times": {"relaxation_and_ground_state": ["The learned potential PET-MAD, first guess at the structure, which DFT may not use (60 atoms): 19 s on 4 vCPUs (Intel Xeon).", "r²SCAN single point, 2 runs (60 atoms): 13 s (16 k-points, spin-polarised) and 17 s (60 k-points) on 16 vCPUs (AMD EPYC).", "r²SCAN relaxation (60 atoms, 16 k-points, 5 steps): 17 s on 16 vCPUs (AMD EPYC).", "r²SCAN single point with band energies, 2 runs (60 atoms, 16 k-points): 13 s (bands at 4 k-points) and 30 s (bands at 54 k-points) on 16 vCPUs (AMD EPYC).", "Together these used 25 vCPU-minutes."]}}